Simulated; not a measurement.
{"formula": "Sr2Mn2OSe2F2", "space_group": "I4/mmm", "property": "Bader charges", "method": {"name": "r²SCAN, with Bader's analysis of the density", "program": "our DFT code", "known_error": "In our tests on over 100 crystals, our DFT code's and VASP's mean charges of an element differed by 0.01 e in the median, and by about 0.3 e at most, in perchlorates, where our DFT code's match a calculation with all the electrons."}, "notes": ["A Bader charge is not an oxidation state: in a salt it's usually smaller, and in an alloy it also counts how the atoms share the space.", "Our own script averages the atoms' charges, and gives any maximum of the density on a bond between two like atoms of a non-metal or metalloid to those atoms.", "The remaining notes are on the crystal's structure and ground state.", "r²SCAN can choose the wrong magnetic order, or give one to a crystal that really has none."], "caution": "The crystal's structure or ground state is in some doubt; see the notes after the results.", "values": {"mean_charges_e": {"Sr": 1.64, "Mn": 1.26, "O": -1.41, "Se": -1.33, "F": -0.87}, "mean_basin_volumes_Å3": {"Sr": 17.2, "Mn": 11.1, "O": 13.6, "Se": 31.6, "F": 14.0}}, "structure": {"cell": {"a": 4.128, "c": 18.972}, "sites": [["Sr", "4e", 0, 0, 0.1767], ["Mn", "4c", 0, 0.5, 0], ["O", "2a", 0, 0, 0], ["Se", "4e", 0, 0, 0.4002], ["F", "4d", 0, 0.5, 0.25]], "relaxed_in": "r²SCAN", "starting_structure": "a calculated one from the Materials Cloud three-dimensional crystals database, as copied in the data set Massive Atomic Diversity"}, "ground_state": {"method": "r²SCAN", "program": "our DFT code", "energy_above_hull_meV_per_atom": 0, "magnetic_order": "antiferromagnetic"}, "notes_on_the_results": {"notes": ["The remaining notes are on the crystal's structure and ground state.", "Without a U, the gap in r²SCAN of a compound with moments on an open d shell can be several times too narrow."]}, "run_times": {"this_property": ["Our DFT code, r²SCAN single point with Bader charges (9 atoms, 243 k-points, spin-polarised): 38 s on 4 vCPUs (AMD EPYC)."]}}